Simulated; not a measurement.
{"formula": "Cu2HgGeSeS3", "space_group": "Cm", "property": "point defect", "of": {"defect": "F on Se's site"}, "method": {"name": "r²SCAN supercell at one k-point, searched from several starting structures in PBEsol, corrected for its size, and set against HSE06's band edges", "program": "VASP 6.6.1, with our DFT code for the band edges and the permittivity, and pydefect 0.10.1 for the correction"}, "notes": ["Charges from +1 to −3 were calculated, in a supercell of 48 atoms whose images lie 10.3 Å apart. There, at one mean-value k-point, away from Γ, VASP relaxed 19 defect structures with PBEsol, and then, with r²SCAN, the best at each charge that the defect held. A relaxation stops, often at its first step in the second functional, once it is predicted to gain under 4 meV more in the first or 8 meV in the second, and that gain is counted. One that runs out of steps may have up to 50 meV left. The size correction (after Kumagai and Oba) uses a static permittivity of 12.9 to 16.3 by axis, from our DFT code's perturbation theory with r²SCAN. That functional gives this crystal a direct gap of only 0.24 eV, so the permittivity is a rough one, from a coarse k-mesh that avoids the points of high symmetry.", "F₂ is taken as no richer than at 1000 K and 1 bar, and all else is at 0 K.", "The remaining notes are on the crystal's structure and ground state.", "r²SCAN puts Cu's and Ag's filled d levels too high, so such a compound's gap is typically 0.6 to 1.1 eV too narrow, and can close."], "caution": "Some of these results are doubtful; see the notes after them.", "structure": {"cell": {"a": 7.894, "b": 7.877, "c": 6.596, "beta": 126.21}, "sites": [["Cu", "4b", 0, 0.2351, 0], ["Hg", "2a", 0.4911, 0, 0.4839], ["Ge", "2a", 0.9815, 0, 0.4806], ["Se", "2a", 0.3548, 0, 0.7649], ["S", "2a", 0.8938, 0, 0.7505], ["S", "4b", 0.3546, 0.2751, 0.2156]], "relaxed_in": "r²SCAN", "starting_structure": "a calculated one from the Open Quantum Materials Database"}, "values": {"host_band_gap_eV": 0.94, "stable_charges": [1, -1], "further_charges_may_be_stable": true, "transition_levels": [{"charges": "+1/-1", "above_valence_band_eV": 0.87, "below_conduction_band_eV": 0.07}], "formation_energy_with_fermi_level_at_valence_band_top_eV": {"+1": 0.34, "-1": 2.09, "-2": 3.41, "-3": 4.91}, "formation_energy_with_fermi_level_in_mid_gap_eV": 0.82, "growth_for_these_energies": {"favours_the_defect": "most", "chemical_potentials_from_elements_at_0_K_eV": {"F": -3.28, "Se": -0.52}, "in_equilibrium_with": ["the phases into which the crystal would decompose, in its place", "elemental Ge", "elemental Hg", "solid HgSe from the Materials Project", "solid Ge₅F₁₂ from the Materials Project"]}}, "ground_state": {"method": "r²SCAN", "program": "our DFT code", "energy_above_hull_meV_per_atom": 24, "magnetic_order": "none"}, "notes_on_the_results": {"notes": ["Aligned by the mean electrostatic potential, HSE06's valence-band top lies 0.58 eV below r²SCAN's, and its conduction-band bottom 0.12 eV above r²SCAN's, whose gap is 0.24 eV with the supercell's settings. These values leave out spin–orbit coupling, which hardly changes the ground state's gap. Unless it is said below, a deep level stays put while those edges move, so its depth changes by that edge's shift.", "The level (+1/−1) takes more than one electron at once, but there the charge 0 lies 0.06 eV higher by a hydrogen-like estimate, so near that a negative U isn't shown.", "At a charge of +1, it has 1 Ge at 1.78 Å, where Se had 1 Ge at 2.38 Å, 2 Cu at 2.44 Å and 1 Hg at 2.64 Å (of which 2 Cu are now 3.22 to 3.34 Å away and 1 Hg is now 3.15 Å away), and lies 0.7 Å off the site. At a charge of −1, it has 2 Cu at 2.09 Å and 1 Hg at 2.79 Å, where Se had 1 Ge at 2.38 Å, 2 Cu at 2.44 Å and 1 Hg at 2.64 Å (of which 1 Ge is now 2.89 Å away), and lies 1.1 Å off the site, and one Hg atom has moved 1.0 Å towards the defect's site.", "These energies put the crystal 24 meV per atom above its competing phases of other formulas, which is within the functional's error, so it is taken as level with them, which narrows the chemical potentials' range or fixes them.", "The level (+1/−1) lies so near the conduction-band bottom that the charge −1 may not be stable. Only the nearest neighbours are listed, so longer bonds may be left out."], "on_the_method": {"known_error": "Twenty donors' levels were 0.15 eV from measured ones on average, but the seven deeper than 0.1 eV were 0.4 off and the worst 1.4; formation energies were 0.5 eV off for Schottky and Frenkel pairs, nearly all in halides, and a like calculation of neutral oxygen vacancies was 0.8 eV off."}}, "run_times": {"this_property": ["Our DFT code, r²SCAN single point (8 atoms, 60 k-points): 10 s on 4 vCPUs (AMD EPYC).", "Our DFT code, HSE06 single point with band energies, 2 runs (8 atoms, 100 k-points): 84 s (bands at 3 k-points) and 1.8 min (bands at 5 k-points) on 16 vCPUs (AMD EPYC).", "Our DFT code, HSE06 single point (8 atoms, 100 k-points): 56 s on 16 vCPUs (AMD EPYC).", "Our DFT code, r²SCAN single point with band energies (8 atoms, 128 k-points, bands at 4 k-points): 15 s on 4 vCPUs (AMD EPYC).", "Our DFT code, r²SCAN DFPT permittivity and Born charges with their ground state (8 atoms, 60 k-points): 2.8 min on 16 vCPUs (AMD EPYC).", "Our DFT code, r²SCAN DFPT Γ-point phonons with their ground state (8 atoms, 60 k-points): 13 min on 16 vCPUs (AMD EPYC).", "pydefect, finite-size charge corrections, 21 runs: 1 to 2 s each on 4 vCPUs, summing to 41 s.", "Its runs, timed or not, include those on the perfect crystal, and any on an element, but not those behind its hull of competing phases."]}}